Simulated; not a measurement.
{"formula": "Mn2Co", "space_group": "I4/mmm", "property": "magnetocrystalline anisotropy and orbital moments", "method": {"name": "r²SCAN with spin–orbit coupling, in the projected form, by second variation, summed by tetrahedra, without the spins' canting", "program": "dft", "known_error": "On 20 ferromagnetic metals in our tests, given their measured structures and orders, it had the measured easy direction for 16 and the anisotropy constant within a factor of two for 10, but another order can reverse its sign. r²SCAN has no unique form for spins that can tilt. On 60 random magnets with small cells, in the DFT code but with smearing, older PAW data and coarser k-meshes, the spin–orbit part in its multicollinear form, which we trust less, differed from the projected form's by a median of 21%, and had the other sign for 6."}, "notes": ["These values belong to the calculated collinear order, which may well not be the real one, and another order would have others.", "The anisotropy is for 0 K, and includes the dipolar energy. We haven't tested the orbital moments against measurements.", "The remaining notes are on the crystal's structure and ground state.", "r²SCAN can give a metal moments that are too large, or that the real one lacks, and can choose the wrong order.", "r²SCAN's large moments on Mn made several metals' volumes over 5% too large in our tests."], "caution": "The crystal's structure or ground state is in some doubt; see the notes after the results.", "structure": {"cell": {"a": 2.974, "c": 8.509}, "sites": [["Mn", "4e", 0, 0, 0.3385], ["Co", "2a", 0, 0, 0]], "relaxed_in": "r²SCAN", "starting_structure": "a calculated one from the Alexandria database"}, "values": {"anisotropy_constant_MJ_per_m3": -1.73, "anisotropy_energy_meV_per_magnetic_atom": -0.14, "easy_plane_at_right_angles_to": "c", "direction_is_clear_of_the_k_point_error": true, "orbital_moments_μB": {"spins along c": {"Mn": 0.011, "Co": 0.051}, "spins along a": {"Mn": 0.009, "Co": 0.055}}}, "ground_state": {"method": "r²SCAN", "program": "dft", "energy_above_hull_meV_per_atom": 0, "magnetic_order": "antiferromagnetic"}, "notes_on_the_results": {"notes": ["In the calculated order, spins are parallel out to 2.51 Å, and opposed in all of the Mn–Mn pairs at 2.59 Å and in none at 2.75 Å. The real crystal's pattern can be another.", "Spin–orbit coupling is added to the collinear state by second variation. In r²SCAN the spin moments within atomic spheres are Mn ±3.41, Co ±1.73 μB. The magnetic atoms are taken to be those of Mn and Co.", "The spins lie in the plane at right angles to c. Along c they cost 0.136 meV per magnetic atom more, so K = −1.73 MJ/m³, to within about 0.01 from the k-points and how they are summed.", "In meV per magnetic atom, the energy along a less that along c is made of −0.018 from spin–orbit coupling in second variation with smearing, +0.001 from removing the smearing and −0.118 from the dipolar fields between the atoms (without a sample's shape). Half the change in each element's spin–orbit energy is Mn +0.001, Co −0.020. That splits what two elements cause together equally between them, and would add up to the first part if second order were exact.", "Orbital moments are means over a site's atoms, projected on orthogonalised (Löwdin) atomic orbitals, in second variation, and positive where parallel to the atom's spin.", "The dipolar part is summed over the spin density of the run without spin–orbit coupling. It leaves out each atom's field on itself, taking an atom to be all the points that lie nearest to it. With touching spheres as the atoms, it would be −0.116 meV per magnetic atom, in place of −0.118.", "In its projected form, r²SCAN sees the spin density only along the direction that is being tested, so a tilt of the spins away from that direction has no exchange field. Symmetry lets the spins cant when they lie along some of these directions. The projected form leaves out the energy of that canting, which can exceed the whole anisotropy, and reverse its sign.", "The finest k-mesh has 2,400 points. The directions' energies are summed on it by tetrahedra, which have no smearing but converge more slowly with the k-mesh. The density, the spin and orbital moments and the elements' shares have a Gaussian smearing of 0.1 eV. The PAW data and the cutoff, of 561 eV, are the defaults of the DFT code.", "The remaining notes are on the crystal's structure and ground state.", "The crystal's relaxation moved far from the starting structure.", "The crystal's relaxation began in space group C2/m with 6 atoms in the primitive cell, and ended within 0.03 Å of the higher symmetry of space group I4/mmm."]}, "run_times": {"this_property": ["r²SCAN single point (12 atoms, 300 k-points, spin-polarised): 18 s on 8 vCPUs (Intel Xeon).", "NumPy and SciPy, dipolar sum over the spin density: 3 s on 8 vCPUs (Intel Xeon).", "r²SCAN single point with force-theorem magnetic anisotropy, continued from the converged state (12 atoms, 300 k-points, 2,400-point k-mesh for the non-self-consistent bands, spin-polarised): 7.0 min on 8 vCPUs (Intel Xeon).", "Together these used 59 vCPU-minutes."]}}